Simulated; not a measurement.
{"formula": "CaAgUSe4", "space_group": "Imma", "property": "Bader charges", "method": {"name": "r²SCAN+rVV10, with Bader's analysis of the density", "program": "our DFT code", "known_error": "In our tests on over 100 crystals, our DFT code's and VASP's mean charges of an element differed by 0.01 e in the median, and by about 0.3 e at most, in perchlorates, where our DFT code's match a calculation with all the electrons."}, "notes": ["A Bader charge is not an oxidation state: in a salt it's usually smaller, and in an alloy it also counts how the atoms share the space.", "Our own script averages the atoms' charges, and gives any maximum of the density on a bond between two like atoms of a non-metal or metalloid to those atoms.", "The values leave out spin–orbit coupling.", "The remaining notes are on the crystal's structure and ground state.", "A partly filled 5f shell has several states in r²SCAN, and a calculation can end in one that is up to 0.1 eV per atom above the lowest, with another gap and another ranking of the magnetic orders.", "The ground state's moments on uranium are the spins alone, without the orbital moments that spin–orbit coupling brings. The real moments on uranium, and their order, may be quite different, or they may vanish.", "r²SCAN puts the filled 5f levels of uranium too high and the empty ones too low, so the real gap may be much wider than r²SCAN's.", "With spin–orbit coupling a gap in r²SCAN+rVV10 is usually too narrow, so it needn't be nearer the real one than the gap without.", "r²SCAN+rVV10 can choose the wrong magnetic order, or give one to a crystal that really has none."], "caution": "The crystal's structure or ground state is in some doubt; see the notes after the results.", "values": {"mean_charges_e": {"Ag": 0.42, "Ca": 1.48, "U": 2.01, "Se": -0.98}, "mean_basin_volumes_Å3": {"Ag": 24.6, "Ca": 13.7, "U": 19.9, "Se": 35.0}}, "structure": {"cell": {"a": 8.116, "b": 8.406, "c": 11.619}, "sites": [["Ag", "4e", 0, 0.25, 0.6373], ["Ca", "4c", 0.25, 0.25, 0.25], ["U", "4a", 0, 0, 0], ["Se", "8h", 0, 0.0046, 0.2314], ["Se", "8i", 0.2294, 0.25, 0.9968]], "relaxed_in": "r²SCAN+rVV10", "starting_structure": "a calculated one from the Alexandria database"}, "ground_state": {"method": "r²SCAN+rVV10", "program": "our DFT code", "energy_above_hull_meV_per_atom": 72, "magnetic_order": "antiferromagnetic"}, "notes_on_the_results": {"notes": ["The remaining notes are on the crystal's structure and ground state.", "The ground state's band edges weren't searched for again with spin–orbit coupling, so its gap with that may be too wide."]}, "run_times": {"this_property": ["Our DFT code, r²SCAN+rVV10 single point with Bader charges (28 atoms, 64 k-points, spin-polarised): 2.6 min on 16 vCPUs (Intel Xeon)."]}}